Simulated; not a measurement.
{"formula": "GeI2", "space_group": "P-3m1", "property": "relaxed structure and ground state", "method": {"name": "LAK", "program": "VASP 6.6.1", "in_general": "The crystal is relaxed with density functional theory in VASP, a plane-wave PAW code, using LAK, a meta-GGA functional, with spin. DFT starts from a learned potential's guess (PET-MAD or PET-OMat) where that lies near the starting structure, and from the starting structure too where the guess goes far. A few collinear magnetic orders are tried wherever a moment survives, and the relaxation keeps the starting symmetry unless such an order lowers it. All this is at 0 K, for perfectly ordered crystals, without zero-point energy, spin–orbit coupling, a Hubbard U or long-range dispersion forces. VASP gives the energies, forces and stresses, and our own optimiser moves the atoms and the cell, with the stress corrected for the finite cutoff.", "caveats": ["Spin–orbit coupling, which is left out, may narrow this gap. In our tests on 207 iodides, pooled over methods from PBE and r²SCAN to hybrids and G₀W₀, it took 0.2 eV off the gap in the median, and up to 0.5."]}, "structure": {"cell": {"a": 4.37, "c": 7.063}, "sites": [["Ge", "1a", 0, 0, 0], ["I", "2d", "1/3", "2/3", 0.2508]], "relaxed_in": "LAK", "starting_structure": "a calculated one from the Materials Cloud three-dimensional crystals database, as copied in the data set Massive Atomic Diversity", "before_relaxation": {"space_group": "P-3m1", "cell": {"a": 4.191, "c": 6.873}, "sites": [["Ge", "1a", 0, 0, 0], ["I", "2d", "1/3", "2/3", 0.252]]}}, "values": {"volume_Å3_per_atom": 38.94, "density_g_per_cm3": 4.64, "formation_energy_eV_per_atom": -0.238, "band_gap_eV": 2.32, "least_direct_gap_eV": 2.36, "magnetic_order": "none"}, "notes_on_the_results": {"notes": ["Relaxed GeI₂: space group P-3m1, 3 atoms in the primitive cell, 38.94 Å³ per atom, 4.64 g/cm³", "Neighbours: Ge has 6 I at 3.08 Å [GeI₆ octahedron]. I has 3 Ge at 3.08 Å.", "The strongest bonds, judged by their lengths, form layers, and the shortest contact between those is I–I at 4.33 Å.", "Formation energy: −0.238 eV per atom, from Ge (space group Fd-3m) and solid I₂ (space group Cmce).", "Magnetism: no moments survive from a start with parallel spins.", "Band gap (LAK): 2.32 eV, indirect, from a point near k = (0.18, 0, 0.27) to A. The least direct gap is 2.36 eV, at A. Spin–orbit coupling, which is left out, may narrow this gap. In our tests on 207 iodides, pooled over methods from PBE and r²SCAN to hybrids and G₀W₀, it took 0.2 eV off the gap in the median, and up to 0.5. Here k is in the reciprocal axes of the conventional cell."]}, "run_times": {"this_calculation": ["VASP, LAK single point (3 atoms, 75 k-points, spin-polarised, light settings): 32 s on 4 vCPUs (Intel Xeon).", "The learned potential PET-OMat, finite-difference Hessian to precondition DFT's relaxation, 2 runs (3 atoms): 9 to 10 s each on 4 vCPUs (AMD EPYC).", "VASP, LAK relaxation, 2 runs (3 atoms): 1.7 min (75 k-points, 4 steps) and 1.8 min (240 k-points, 3 steps) on 4 vCPUs (Intel Xeon).", "VASP, LAK single point with band energies (3 atoms, 108 k-points, bands at 105 k-points): 2.0 min on 4 vCPUs (Intel Xeon).", "Together these used 25 vCPU-minutes."]}}